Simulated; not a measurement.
{"material": "amorphous Nb₅₁Zn₂₆Ti₂₃ oxide", "family": "optical oxide films and glasses", "design": {"base": "Nb", "second": "Zn", "second_percent": 26, "third": "Ti", "third_percent": 23, "fourth": null, "fourth_percent": 0}, "nominal_atomic_percent": {"Nb": 17.03, "O": 66.61, "Ti": 7.68, "Zn": 8.68}, "method": "One cell of this glass, which learned potentials quenched from the melt and DFT then relaxed. One cell's values scatter about the glass's. Springs kept the hot anions from pairing. So fast a quench leaves more disorder than a real glass has, and the composition may really crystallise or unmix. VASP then calculated the cells in r²SCAN+rVV10 at one k-point, without spin. A cell counts as relaxed if no force is over 0.15 eV/Å. A learned potential proposes how the ions follow a strain or a field, and directions in which it slides are pinned. That can leave one cell's modulus a fifth too high. The moduli are Voigt's averages, an upper bound. Neighbours are counted within 1.32 times the cation's usual distance to its three nearest anions, and their means are over the cations. The mean bond length averages each kind of bond's median. The formation energy is from the elements' crystals and molecules, whose runs had their own cutoff and k-meshes, with no correction. The electrons' responses are plain r²SCAN's. The spectrum is of independent electrons on a finer mesh, with the empty bands raised by HSE06's shift. Tauc's line is fitted where α is 30,000 to 200,000 per cm, and no gap is given where it ends well below the cells' lowest transitions. The index is at 633 nm, from ε∞ in a finite field, with that spectrum's dispersion.", "check_against_measurements": {"summary": "Against measurements on dense films and bulk glasses of oxides and oxynitrides, this method's mean error, and its root-mean-square error in a change, were: density 1% low and 5% (45 cases); Young's modulus 18% low and 21% (29 cases); index 1% high and 3% (34 cases); dielectric constant κ 3% low and 37% (76 cases); Tauc gap 13% low and 23% (31 cases, and 1 with no value). Over amorphous materials of all sorts, they were 1% high and 2% for 50 bond lengths, and 1% high and 13% for 53 coordination numbers. No formation energy or thermal conductivity was compared.", "properties": {"density": {"bar": "met", "least_change_taken_as_resolved": "12%"}, "Young's modulus": {"bar": "missed, with an error in a change of 21% (23% among films), against a bar of 11% and 64% for predicting no change", "least_change_taken_as_resolved": "26%"}, "refractive index": {"bar": "missed, with an error in a change of 4.1% among films, against a bar of 3.5% and 19% for predicting no change", "least_change_taken_as_resolved": "7%"}, "dielectric constant κ": {"bar": "missed, with an error in a change of 37% (45% among films), against a bar of 15% and 90% for predicting no change", "least_change_taken_as_resolved": "57%"}, "Tauc gap": {"bar": "missed, with an error in a change of 23%, against a bar of 9% and 39% for predicting no change", "least_change_taken_as_resolved": "26%"}, "mean bond length": {"bar": "missed, with an error in a change of 2.7% among films, against a bar of 2% and 22% for predicting no change", "least_change_taken_as_resolved": "4%"}, "mean coordination number": {"bar": "missed, with an error in a change of 13% (15% among films), against a bar of 10% and 69% for predicting no change", "least_change_taken_as_resolved": "17%"}}}, "atoms_in_the_cell": {"Nb": 16, "O": 64, "Ti": 8, "Zn": 8}, "density_g_per_cm3": 4.489, "youngs_modulus_gpa": 84.598, "mean_coordination": 5.312, "mean_bond_length_angstrom": 1.962, "formation_energy_ev_per_atom": -2.744, "static_dielectric_constant": 21.401, "refractive_index": 2.178, "tauc_gap_ev": 4.152, "bulk_modulus_gpa": 62.861, "shear_modulus_gpa": 33.158, "electronic_dielectric_constant": 4.505, "hse06_gap_between_levels_at_gamma_ev": 4.184, "failures": [], "structure_from_the_learned_potential": {"cubic_cell_side_angstrom": 10.879, "positions_angstrom": {"Nb": [[1.653, 1.068, 1.314], [7.872, 4.671, 3.267], [3.178, 3.406, 10.004], [3.195, 7.705, 3.54], [3.094, 8.233, 8.842], [5.976, 5.938, 8.7], [5.171, 6.158, 1.607], [1.56, 3.058, 7.282], [0.784, 8.403, 0.816], [6.917, 0.424, 9.807], [9.235, 1.891, 8.185], [9.141, 9.215, 5.417], [2.143, 0.157, 4.853], [9.115, 2.691, 0.974], [4.8, 10.048, 1.798], [8.433, 7.897, 10.408]], "O": [[9.349, 2.593, 9.969], [5.683, 10.455, 0.281], [1.666, 8.223, 2.455], [9.243, 6.116, 3.288], [1.619, 1.574, 5.965], [5.611, 10.65, 8.361], [7.058, 1.915, 8.616], [3.634, 9.647, 3.817], [1.107, 0.331, 3.32], [7.344, 1.579, 0.485], [2.387, 6.933, 4.977], [9.77, 9.059, 3.624], [9.5, 3.745, 2.994], [8.655, 1.208, 2.841], [7.217, 5.413, 5.067], [3.368, 2.236, 8.046], [2.144, 7.156, 7.775], [5.155, 1.42, 2.578], [2.228, 8.081, 10.543], [6.718, 0.516, 5.081], [5.008, 5.957, 6.666], [3.027, 10.594, 1.32], [7.64, 6.317, 9.792], [10.408, 0.557, 7.815], [3.349, 6.123, 2.409], [7.059, 4.592, 7.849], [8.089, 8.428, 1.206], [4.07, 0.624, 5.437], [2.119, 1.806, 10.564], [5.496, 3.025, 6.216], [4.922, 7.75, 8.743], [8.023, 9.706, 7.084], [9.454, 0.205, 5.243], [0.273, 10.173, 1.009], [6.893, 6.193, 2.349], [3.687, 3.922, 4.23], [1.882, 4.451, 6.252], [8.406, 2.468, 6.377], [1.194, 4.827, 2.869], [10.586, 3.139, 7.611], [4.973, 4.228, 1.928], [2.853, 9.897, 8.215], [4.568, 8.162, 1.674], [1.815, 4.059, 8.944], [7.238, 9.07, 9.565], [5.435, 8.919, 6.109], [1.56, 9.589, 5.667], [7.189, 3.103, 4.237], [10.514, 6.961, 1.088], [2.811, 4.348, 0.594], [10.7, 1.759, 1.36], [8.686, 0.174, 9.488], [10.16, 8.456, 9.8], [5.33, 6.154, 10.715], [6.962, 7.231, 7.406], [9.924, 4.406, 0.687], [4.884, 2.38, 10.629], [7.41, 3.692, 1.618], [4.651, 4.513, 8.976], [10.267, 8.341, 6.619], [4.997, 7.117, 4.149], [6.109, 9.793, 3.164], [2.503, 2.344, 2.342], [7.66, 8.101, 4.875]], "Ti": [[7.085, 3.801, 6.171], [8.202, 1.417, 4.587], [6.15, 6.972, 5.593], [6.485, 9.045, 7.74], [10.515, 5.305, 2.144], [5.383, 10.195, 4.792], [2.878, 4.169, 2.615], [5.8, 2.546, 1.305]], "Zn": [[3.53, 5.229, 5.698], [5.382, 2.843, 8.174], [1.172, 7.753, 6.262], [3.932, 0.47, 7.588], [9.904, 9.667, 8.313], [4.849, 2.343, 4.442], [8.275, 7.824, 2.984], [10.093, 10.771, 2.72]]}}, "structure_relaxed_by_dft": {"cubic_cell_side_angstrom": 10.811, "positions_angstrom": {"Nb": [[1.662, 1.056, 1.26], [7.948, 4.431, 3.374], [3.014, 3.512, 9.827], [3.143, 7.69, 3.391], [3.17, 8.329, 8.723], [5.94, 5.95, 8.657], [5.21, 6.096, 1.642], [1.44, 3.105, 7.146], [0.754, 8.365, 0.616], [6.99, 0.245, 9.711], [9.188, 1.94, 8.153], [9.092, 9.216, 5.366], [2.151, 0.246, 4.731], [8.932, 2.451, 0.957], [4.772, 9.992, 1.687], [8.517, 7.769, 10.355]], "O": [[9.232, 2.785, 9.981], [5.667, 10.201, 0.13], [1.523, 7.968, 2.313], [9.307, 6.002, 3.48], [1.571, 1.717, 5.743], [5.645, 10.586, 8.255], [7.167, 1.803, 8.601], [3.584, 9.604, 3.688], [1.076, 0.28, 3.212], [7.211, 1.474, 0.427], [2.381, 6.972, 4.891], [9.668, 8.921, 3.566], [9.208, 3.297, 4.044], [8.605, 1.097, 2.667], [7.177, 5.283, 5.072], [3.083, 2.293, 7.983], [2.255, 7.225, 7.654], [5.061, 1.165, 2.293], [2.274, 8.098, 10.405], [6.805, 0.456, 4.958], [4.987, 5.951, 6.634], [2.976, 10.451, 1.17], [7.693, 6.264, 9.694], [10.409, 0.66, 7.714], [3.347, 6.027, 2.38], [6.989, 4.511, 7.91], [8.038, 8.329, 1.18], [4.093, 0.692, 5.317], [2.099, 1.842, 10.472], [5.405, 2.878, 6.556], [4.99, 7.8, 8.694], [8.018, 9.729, 6.997], [9.454, 0.261, 5.093], [0.281, 10.111, 0.925], [6.936, 6.029, 2.371], [3.674, 3.963, 4.246], [1.79, 4.54, 6.184], [8.28, 2.404, 6.386], [1.146, 4.776, 2.922], [10.401, 3.274, 7.585], [4.907, 4.145, 1.873], [2.921, 9.992, 8.113], [4.514, 8.043, 1.658], [1.644, 4.199, 8.852], [7.385, 8.981, 9.406], [5.42, 8.874, 6.012], [1.588, 9.658, 5.63], [6.748, 2.987, 4.284], [10.328, 6.872, 0.839], [2.687, 4.301, 0.602], [10.655, 1.795, 1.281], [8.837, 0.208, 9.559], [10.24, 8.445, 9.7], [5.415, 6.121, 10.666], [6.963, 7.166, 7.327], [9.461, 4.271, 1.569], [4.876, 2.461, 10.371], [7.299, 3.378, 1.819], [4.5, 4.64, 8.898], [10.242, 8.38, 6.576], [4.962, 7.019, 4.07], [6.078, 9.637, 3.061], [2.551, 2.267, 2.36], [7.621, 8.024, 4.857]], "Ti": [[6.957, 3.692, 6.22], [8.279, 1.543, 4.443], [6.137, 6.883, 5.484], [6.478, 8.974, 7.595], [10.517, 5.567, 2.22], [5.439, 10.176, 4.678], [2.84, 4.128, 2.617], [5.66, 2.485, 1.233]], "Zn": [[3.443, 5.336, 5.69], [5.559, 2.926, 8.529], [1.2, 7.803, 6.183], [4.011, 0.676, 7.491], [9.931, 9.693, 8.247], [4.809, 2.472, 4.68], [8.112, 7.687, 2.975], [10.039, 10.585, 2.655]]}}, "run_times": ["melt and quench on the learned potential PET-MAD-S 1.6 (with VASP's single points, to correct its pressure), 6 runs (96 to 102 atoms): 4,093 to 4,752 s each on 4 vCPUs (Intel Xeon).", "r²SCAN+rVV10 relaxation in VASP, 6 runs (96 to 102 atoms): 747 to 12,397 s each on 16 vCPUs (AMD EPYC, Intel Xeon).", "r²SCAN response to a field in VASP, 3 runs (96 to 102 atoms): 1,366 to 3,335 s each on 16 vCPUs (AMD EPYC, Intel Xeon).", "r²SCAN response to a field in VASP (again, by damped steps, as the Born charges had missed their sum rule), 2 runs (96 to 102 atoms): 2,680 to 4,712 s each on 16 vCPUs (Intel Xeon).", "r²SCAN+rVV10 force constants in VASP, 3 runs (96 to 102 atoms): 1,587 to 1,990 s each on 16 vCPUs (Intel Xeon).", "r²SCAN+rVV10 elastic constants in VASP, 5 runs (96 to 102 atoms): 1,720 to 3,440 s each on 16 vCPUs (AMD EPYC, Intel Xeon).", "HSE06 levels in VASP, 3 runs (96 to 102 atoms): 224 to 363 s each on 16 vCPUs (AMD EPYC, Intel Xeon).", "r²SCAN optical spectrum in VASP, 3 runs (96 to 102 atoms): 752 to 1,202 s each on 16 vCPUs (AMD EPYC, Intel Xeon)."]}